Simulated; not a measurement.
{"formula": "La2MgPt3Ga4", "space_group": "P-4m2", "property": "Bader charges", "method": {"name": "r²SCAN, with Bader's analysis of the density", "program": "our DFT code", "known_error": "In our tests on over 100 crystals, our DFT code's and VASP's mean charges of an element differed by 0.01 e in the median, and by about 0.3 e at most, in perchlorates, where our DFT code's match a calculation with all the electrons."}, "notes": ["Sites are numbered by element in the order of the structure's list, and are given only where an element's atoms differ by 0.05 e or more.", "A Bader charge is not an oxidation state: in a salt it's usually smaller, and in an alloy it also counts how the atoms share the space.", "Our own script averages the atoms' charges, and gives any maximum of the density on a bond between two like atoms of a non-metal or metalloid to those atoms.", "Electrons between the atoms, as in an electride, count as an atom's unless the density has a maximum there.", "The values leave out spin–orbit coupling."], "values": {"mean_charges_e": {"La": 1.61, "Mg": 1.51, "Pt": -1.57, "Ga": 0.0}, "charges_of_unlike_sites_e": {"Pt1": -1.65, "Pt2": -1.54, "Ga1": 0.42, "Ga2": 0.43, "Ga3": -0.43}, "mean_basin_volumes_Å3": {"La": 21.9, "Mg": 6.5, "Pt": 26.8, "Ga": 17.6}}, "structure": {"cell": {"a": 4.301, "c": 10.858}, "sites": [["La", "2g", 0, 0.5, 0.2624], ["Mg", "1a", 0, 0, 0], ["Pt", "1b", 0.5, 0.5, 0], ["Pt", "2g", 0, 0.5, 0.6272], ["Ga", "1c", 0.5, 0.5, 0.5], ["Ga", "1d", 0, 0, 0.5], ["Ga", "2g", 0, 0.5, 0.8573]], "relaxed_in": "r²SCAN", "starting_structure": "a calculated one from the Alexandria database"}, "ground_state": {"method": "r²SCAN", "program": "our DFT code", "energy_above_hull_meV_per_atom": 40, "magnetic_order": "none"}, "run_times": {"this_property": ["Our DFT code, r²SCAN single point with Bader charges (10 atoms, 432 k-points): 33 s on 4 vCPUs (AMD EPYC)."]}}